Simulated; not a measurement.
{"fragment": "cyclo[CCHCHCHCH]", "formula": "C5H4", "face": "TiSi(210)", "about": "Part of a network of reactions for the thermal atomic layer deposition of TiSi on itself. The slab was cut from the crystal at rev-vdW-DF2's lattice (a = 6.520, b = 3.632, c = 4.994 Å), and is 8.2 Å thick, with its lowest 56% of atoms held and Si outermost. In rev-vdW-DF2 it had the lowest surface energy of 38 endings of 9 low-index faces that aren't polar, each in its smallest cell, at chemical potentials midway between those of the film's equilibria with its two neighbouring solids. In rev-vdW-DF2's tests of this slab with Cl, CO and an adatom, a finer k-mesh than the energies' moved an energy of adsorption by up to 0.005 eV (0.3%), a wider cell (where the site was the same) by 0.006 eV (0.4%), and more held layers by 0.03 eV (1.6%), where the percentages are of those energies' mean size.", "method": "Plane-wave PAW DFT. rev-vdW-DF2 made the structures and vibrations, from starts that learned potentials proposed, and r²SCAN+rVV10, optB88-vdW and RPBE are single points on those structures. optB88-vdW is close kin to rev-vdW-DF2, so their agreement shows little, and RPBE has no dispersion, so it binds large fragments too weakly. A star marks what is adsorbed. Each fragment is alone in its cell on a clean face, where a film that grows is crowded and rough. Energies are electronic, with no zero-point energy unless they say so. The slab is Ti32Si32, with its lowest 36 atoms held, in a cell of 0.97 nm² by 25 Å, with a dipole correction. Its k-mesh is 2×2 shifted for structures and 3×3 shifted for energies, which are extrapolated from a Gaussian smearing of 0.2 eV. Each energy had a search for lower electronic states. rev-vdW-DF2's also tested for a magnet, and the other methods have spin only where it found one. Free molecules and solids were relaxed in rev-vdW-DF2 too, in cells and meshes of their own, and each method has one cutoff for them and the slab. Atoms count as bonded within 1.22 times the sum of their covalent radii plus 0.1 Å, and hollows of different stacking aren't told apart. Wavenumbers are with the slab held still, so by the reduced mass the stretch of a bond to one of its atoms is too low, by up to about half where that atom is much the lighter.", "search": "The learned potential PET-MAD relaxed 112 starts, which were made by docking it at random sites. It then tried 96 changes to the lowest. Another learned potential relaxed 144 more starts. DFT relaxed 4 of the proposed structures.", "known_errors": ["Against 9 binding energies of H, O and small molecules on Ru, Rh and Ir, derived from measurements, the mean absolute error was 0.33 eV (29% of the mean size) in rev-vdW-DF2, 0.49 (43%) in r²SCAN+rVV10, 0.33 (29%) in optB88-vdW and 0.29 (25%) in RPBE. In rev-vdW-DF2, all of them were too strong. RPBE's error is mostly that of NH₃ and two alkanes, which it binds too weakly or not at all. In rev-vdW-DF2, 7 differences between them of over 0.2 eV (0.61 on average) were 25% off, and 100% had the right sign. So rev-vdW-DF2 missed our pass mark (0.2 eV and 25%, with differences under 50% off and 85% right in sign). Trends between faces are barely tested. No measured case had a halogen, a precursor or a large ligand, or was on Mo or a compound.", "A random 75 early fragments were searched again, about three times as hard and from another seed. In rev-vdW-DF2 that found a state over 0.1 eV lower (3% of a mean formation energy) in 6 of them, by at most 0.8 eV. The larger ones among them had had about 50 to 65 starts on PET-MAD, where later ones have 112."], "first_starts_that_became_something_else_on_PET-MAD": {"cyclo[CCHCCHCH]* + H*": 1, "cyclo[CCCHCHCH]* + H*": 1}, "formation_energy_eV": {"reaction": "5 CH4(g) → cyclo[CCHCHCHCH]* + 8 H2(g)", "rev-vdW-DF2": 4.79, "r²SCAN+rVV10": 5.58, "optB88-vdW": 4.8, "RPBE": 6.47, "range": "1.68 eV, 31% of their mean size (0.79 eV without RPBE)", "signs": "agree"}, "in_rev-vdW-DF2": {"bonded": "C to 1 Si and 1 Ti; C to 1 Ti (×4)", "bonds_to_the_slab_Å": {"C1–Si(s)": [1.85], "C1–Ti(s)": [2.28], "C2–Ti(s)": [2.32], "C4–Ti(s)": [2.43], "C6–Ti(s)": [2.45], "C8–Ti(s)": [2.36]}, "own_bonds_Å": {"C1–C2": 1.44, "C2–H3": 1.11, "C2–C4": 1.43, "C4–H5": 1.09, "C4–C6": 1.42, "C6–H7": 1.09, "C1–C8": 1.43, "C6–C8": 1.42, "C8–H9": 1.09}, "bader_charge_e": -1.26, "bader_charges_e": {"C1": -0.81, "C2": -0.24, "H3": 0.01, "C4": -0.13, "H5": 0.06, "C6": -0.12, "H7": 0.06, "C8": -0.14, "H9": 0.05}, "work_function_eV": {"clean": 4.59, "with_it": 4.23}, "d_band_centre_of_the_bonded_atoms_when_clean_eV": 0.99, "largest_move_of_a_slab_atom_Å": 0.34, "wavenumbers_cm-1": "107 181 197 272 310 377 582 641 788 808 823 838 872 885 1016 1031 1051 1127 1158 1305 1323 1380 1402 2850 3115 3132 3144", "poses_and_their_eV_above_it_on_the_structures_mesh": [["C to 1 Si and 1 Ti; C to 1 Ti (×4)", 0.0], ["C to 1 Si and 2 Ti; C to 1 Ti (×2)", 0.62], ["C to 1 Si and 2 Ti; C to 1 Ti (×2)", 0.7]], "structure_Å": "C1 0.00 0.00 1.46; C2 0.01 -1.44 1.48; H3 0.92 -2.07 1.36; C4 -1.23 -1.89 2.01; H5 -1.52 -2.92 2.19; C6 -2.01 -0.75 2.32; H7 -3.00 -0.76 2.77; C8 -1.27 0.41 1.99; H9 -1.61 1.44 2.09; Ti(s) -1.53 -0.69 -0.08; Si(s) 0.71 0.92 0.02"}, "run_times": ["a search for a fragment's poses with the learned potential PET-MAD (73 atoms): 444 s on 16 vCPUs (AMD EPYC).", "relaxations with a learned potential, and not DFT (73 atoms): 17 s on one shared H100.", "rev-vdW-DF2 relaxation of a slab, 5 runs (64 to 73 atoms): 52 to 224 s each on 16 vCPUs (AMD EPYC, Intel Xeon).", "rev-vdW-DF2 single point on a slab, with a search for lower electronic states, 3 runs (64 to 73 atoms): 60 to 471 s each on 16 vCPUs (AMD EPYC, Intel Xeon).", "r²SCAN+rVV10 single point on a slab, with a search for lower electronic states, 2 runs (64 to 73 atoms): 204 to 346 s each on 16 vCPUs (Intel Xeon).", "optB88-vdW single point on a slab, with a search for lower electronic states, 2 runs (64 to 73 atoms): 46 to 72 s each on 16 vCPUs (Intel Xeon).", "RPBE single point on a slab, with a search for lower electronic states, 2 runs (64 to 73 atoms): 32 to 72 s each on 16 vCPUs (Intel Xeon).", "rev-vdW-DF2 force constants of an adsorbate by finite differences in the DFT code, 2 runs (73 atoms): 488 to 716 s each on 16 vCPUs (AMD EPYC, Intel Xeon)."]}